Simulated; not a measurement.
{"formula": "V2Ni3B2", "space_group": "Cmmm", "property": "electric field gradients and quadrupole couplings", "method": {"name": "r²SCAN", "program": "our DFT code", "known_error": "In our tests on 74 crystals, 83 quadrupole couplings of various elements lay typically 10% from the measured ones, and within 25% four times in five, though small ones can be far off."}, "notes": ["The gradients are for atoms at rest. Vzz is the tensor's principal value of largest size. A coupling is the size of eQVzz/h, for the isotope's tabulated quadrupole moment Q (Stone, IAEA, INDC(NDS)-0833, 2021). A site's number counts its element's sites in the structure's order."], "caution": "Some of these results are doubtful; see the notes after them.", "values": {"sites": {"V": {"Vzz_1e21_V_per_m2": 1.04, "asymmetry": 0.16, "isotope": "51V", "quadrupole_coupling_size_MHz": 1.3, "highest_NQR_line_MHz": 0.278}, "Ni1": {"Vzz_1e21_V_per_m2": 5.2, "asymmetry": 0.19, "isotope": "61Ni", "quadrupole_coupling_size_MHz": 20.4, "highest_NQR_line_MHz": 10.2}, "Ni2": {"Vzz_1e21_V_per_m2": 1.9, "asymmetry": 0.13, "isotope": "61Ni", "quadrupole_coupling_size_MHz": 7.44, "highest_NQR_line_MHz": 3.73}, "B": {"Vzz_1e21_V_per_m2": 0.07, "asymmetry": 0.73, "Vzz_axis": "along c", "isotope": "11B", "quadrupole_coupling_size_MHz": 0.073, "highest_NQR_line_MHz": 0.04}}}, "structure": {"cell": {"a": 2.926, "b": 15.192, "c": 3.035}, "sites": [["V", "4i", 0, 0.1721, 0], ["Ni", "2a", 0, 0, 0], ["Ni", "4j", 0, 0.4193, 0.5], ["B", "4j", 0, 0.2807, 0.5]], "relaxed_in": "r²SCAN", "starting_structure": "a calculated one from the Alexandria database"}, "ground_state": {"method": "r²SCAN", "program": "our DFT code", "energy_above_hull_meV_per_atom": 82, "magnetic_order": "none"}, "notes_on_the_results": {"notes": ["By Löwdin's projections, B's p orbital along the axis of Vzz holds 0.95 electrons, and the two across it 0.93 each on average. These counts move charge from anions to cations, so they compare only between sites with like neighbours, and to about 0.03 electron. In our tests an imbalance of under 0.2 electron followed the gradient poorly.", "The gradient at Ni1 and Ni2 is less sure than the known error says. In our repeats of gradients over 0.3 × 10²¹ V/m² that passed our other checks, our DFT code's and VASP's sizes differed by over a quarter at 17 of 48 sites of Ni and 12 of 44 of Ir, against 4% of all others.", "At V, Ni1 and Ni2, a coarser mesh of k-points may change the gradient by up to a quarter, or by 0.04 × 10²¹ V/m² where it is small."]}, "run_times": {"this_property": ["Our DFT code, r²SCAN single point with electric field gradients, 2 runs (7 atoms): 13 s (2,700 k-points) and 31 s (5,760 k-points) on 16 vCPUs (AMD EPYC).", "Our DFT code, r²SCAN single point (7 atoms, 1,280 k-points): 21 s on 4 vCPUs (AMD EPYC).", "Together these used 13 vCPU-minutes."]}}